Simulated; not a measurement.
{"formula": "ThNI", "space_group": "P4/nmm", "property": "refractive index and optical absorption", "method": {"name": "r²SCAN+rVV10 by independent particles, moved to HSE06's gap, without excitons, local fields, phonons or spin–orbit coupling", "program": "dft", "known_error": "In our tests on 54 crystals with direct gaps over 1.2 eV, it missed the refractive index measured below the gap by 3% on average, while Abbe numbers were about a quarter too high, and absorption near the edge was often only half the measured."}, "notes": ["Local fields would lower the index and the absorption most for light polarised perpendicular to its layers. In our tests on four layered semiconductors, that index less the one within the layers was 0.2 to 0.6 too high, so a large birefringence may be half the real one, and a small one many times too small or of the wrong sign. If p, d or f levels of I form a band edge, spin–orbit coupling mixes them, which can brighten a weak or forbidden transition, though not one that parity forbids, and can shrink the spread between polarisations.", "The onsets share the error of HSE06's gap. In our tests on 150 semiconductors to which it gave 1 to 4 eV, HSE06 missed the measured gap by 0.3 eV on average, and was up to about 1 eV too narrow in ionic ones.", "The remaining notes are on the crystal's structure and ground state.", "The gap in r²SCAN+rVV10 is typically 20 to 30% too narrow, by our tests.", "With spin–orbit coupling a gap in r²SCAN+rVV10 is usually too narrow, so it needn't be nearer the real one than the gap without."], "caution": "Some of these results are doubtful; see the notes after them.", "structure": {"origin_choice": 2, "cell": {"a": 4.108, "c": 9.267}, "sites": [["Th", "2c", 0.25, 0.25, 0.1227], ["N", "2a", 0.75, 0.25, 0], ["I", "2c", 0.25, 0.25, 0.6643]], "relaxed_in": "r²SCAN+rVV10", "starting_structure": "a calculated one from the Materials Project"}, "values": {"refractive_index_at_long_wavelengths": 2.38, "electronic_permittivity": 5.66, "refractive_index_at_589_nm": 2.47, "refractive_index_at_589_nm_by_polarisation": {"across c": 2.51, "along c": 2.39}, "birefringence_at_long_wavelengths": 0.109, "birefringence_at_589_nm": 0.12, "abbe_number": 20, "onset_of_direct_absorption_at_1_per_μm_eV": 4.35, "onset_above_band_gap_eV": 0.64, "onset_of_direct_absorption_at_10_per_μm_eV": 4.63, "direct_absorption_at_589_nm_per_μm": 0, "efficiency_of_an_ideal_solar_cell_0.5_μm_thick_by_direct_absorption_percent": 0.0}, "ground_state": {"method": "r²SCAN+rVV10", "program": "dft", "energy_above_hull_meV_per_atom": 0, "magnetic_order": "none"}, "notes_on_the_results": {"notes": ["Every transition is moved up by 0.68 eV, which makes the least direct gap 3.72 eV, as in HSE06. That is also its band gap.", "The transition across r²SCAN+rVV10's least direct gap, at Γ, is forbidden or nearly so: its Kane energy 2|p|²/m is under 0.01 eV. The first transition at that point whose mean Kane energy is 1 eV or more lies 0.84 eV higher.", "Direct absorption that is under 1 per μm, but can still matter in a thick piece, begins at the least direct gap of 3.72 eV.", "Some polarisation reaches 1 per μm at 4.32 eV, and at 4.52 eV all of them do, a spread of 0.20 eV. By axis, it is first reached at 4.32 eV across c and 4.52 eV along c.", "Up to 11 eV, the mean ε₂, smoothed, has a peak of 11 at 6.0 eV.", "Spin–orbit coupling, which is left out, narrows the least direct gap by 0.29 eV, and may move the onsets by as much."]}, "run_times": {"this_property": ["HSE06 single point with band energies (6 atoms, 36 k-points, bands at 2 k-points): 20 s on 16 vCPUs (AMD EPYC).", "r²SCAN+rVV10 single point with independent-particle optics, 2 runs (6 atoms, 100 k-points): 19 s (1 k-point for the optics, 37 empty bands) and 2.5 min (53 empty bands) on 4 vCPUs (AMD EPYC).", "Together these used 16 vCPU-minutes."]}}